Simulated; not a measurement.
{"formula": "MgS", "space_group": "F-43m", "property": "relaxed structure and ground state", "method": {"name": "rev-vdW-DF2", "program": "VASP 6.6.1", "in_general": "The crystal is relaxed with density functional theory in VASP, a plane-wave PAW code, using rev-vdW-DF2, a nonlocal van der Waals functional, with spin. DFT starts from a learned potential's guess (PET-MAD or PET-OMat) where that lies near the starting structure, and from the starting structure too where the guess goes far. A few collinear magnetic orders are tried wherever a moment survives, and the relaxation keeps the starting symmetry unless such an order lowers it. All this is at 0 K, for perfectly ordered crystals, without zero-point energy, spin–orbit coupling or a Hubbard U. VASP gives the energies, forces and stresses, and our own optimiser moves the atoms and the cell, with the stress corrected for the finite cutoff."}, "structure": {"cell": {"a": 5.674}, "sites": [["Mg", "4a", 0, 0, 0], ["S", "4c", 0.25, 0.25, 0.25]], "relaxed_in": "rev-vdW-DF2", "starting_structure": "a calculated one from the Open Quantum Materials Database", "before_relaxation": {"space_group": "F-43m", "cell": {"a": 5.68}, "sites": [["Mg", "4a", 0, 0, 0], ["S", "4c", 0.25, 0.25, 0.25]]}}, "values": {"volume_Å3_per_atom": 22.83, "density_g_per_cm3": 2.05, "formation_energy_eV_per_atom": -1.511, "band_gap_eV": 3.36, "least_direct_gap_eV": 3.36, "magnetic_order": "none"}, "notes_on_the_results": {"notes": ["Relaxed MgS: space group F-43m, 2 atoms in the primitive cell, 22.83 Å³ per atom, 2.05 g/cm³", "Neighbours: Mg has 4 S at 2.46 Å [MgS₄ tetrahedron]. S has 4 Mg at 2.46 Å.", "Formation energy: −1.511 eV per atom, from hcp Mg (space group P6_3/mmc) and orthorhombic S₈ (space group Fddd).", "Magnetism: no moments survive from a start with parallel spins.", "Band gap (rev-vdW-DF2): 3.36 eV, direct, at Γ."]}, "run_times": {"this_calculation": ["VASP, rev-vdW-DF2 single point, 2 runs (2 atoms): 9 s (5×5×5 k-mesh, spin-polarised, light settings) and 10 s (432 k-points) on 16 vCPUs.", "The learned potential PET-OMat, finite-difference Hessian to precondition DFT's relaxation (2 atoms): 8 s on 4 vCPUs (Intel Xeon).", "VASP, rev-vdW-DF2 relaxation (2 atoms, 5×5×5 k-mesh, 3 steps): 26 s on 16 vCPUs (Intel Xeon).", "VASP, rev-vdW-DF2 single point with band energies (2 atoms, 6×6×6 k-mesh, bands at 82 k-points): 21 s on 16 vCPUs (AMD EPYC).", "Together these used 18 vCPU-minutes."]}}